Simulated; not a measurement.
{"formula": "Sr2CuNpO6", "space_group": "C2/m", "property": "band gap", "method": {"name": "HSE06, without phonons or spin–orbit coupling", "program": "dft", "known_error": "We have no test on such magnets, and in our tests on four magnetic dioxides of actinides HSE06 missed the measured gap by 0.3 eV on average."}, "notes": ["Whether the gap is direct is judged in the zone of the magnetic cell, which is twice as large as the crystal's primitive cell and folds its bands.", "Excitations within a partly filled d shell can absorb light far below this gap.", "Spin–orbit coupling, which is left out, splits a partly filled f shell, and may change this gap markedly.", "The remaining notes are on the crystal's structure and ground state.", "A partly filled 5f shell has several states in r²SCAN, and a calculation can end in one that is up to 0.1 eV per atom above the lowest, with another gap and another ranking of the magnetic orders.", "The ground state's moments on neptunium are the spins alone, without the orbital moments that spin–orbit coupling brings. The real moments on neptunium, and their order, may be quite different, or they may vanish.", "r²SCAN puts the filled 5f levels of neptunium too high and the empty ones too low, so the real gap may be much wider than r²SCAN's, as it was by 1.5 to 2 eV in our tests of three dioxides.", "r²SCAN can choose the wrong magnetic order, or give one to a crystal that really has none."], "structure": {"cell": {"a": 10.228, "b": 5.59, "c": 5.674, "beta": 121.77}, "sites": [["Sr", "4i", 0.2553, 0, 0.7776], ["Cu", "2a", 0, 0, 0], ["Np", "2d", 0, 0.5, 0.5], ["O", "4i", 0.2772, 0, 0.3618], ["O", "8j", 0.0455, 0.2423, 0.804]], "relaxed_in": "r²SCAN", "starting_structure": "a calculated one from the Alexandria database"}, "values": {"band_gap_eV": 3.01, "gap_type": "indirect", "least_direct_gap_eV": 3.16, "band_gap_with_spin_orbit_eV": null}, "ground_state": {"method": "r²SCAN", "program": "dft", "energy_above_hull_meV_per_atom": 31, "band_gap_eV": 1.15, "band_gap_with_spin_orbit_eV": 1.06, "magnetic_order": "antiferromagnetic"}, "notes_on_the_results": {"notes": ["HSE06 with spin–orbit coupling isn't set up here for magnets. The change that the coupling makes in r²SCAN would leave a gap of 2.91 eV, but what it does to this partly filled shell there needn't hold in HSE06."]}, "run_times": {"this_property": ["HSE06 single point with band energies, 2 runs (20 atoms, 24 k-points, bands at 4 k-points, spin-polarised): 4.1 to 4.5 min each on 16 vCPUs (Intel Xeon).", "PBEsol+U single point, 2 runs (20 atoms, 8 k-points, spin-polarised): 16 s each on 4 vCPUs (Intel Xeon).", "PBEsol+U search for the lowest filling of the orbitals (20 atoms, 8 k-points, spin-polarised, light settings): 25 s on 4 vCPUs (Intel Xeon).", "Together these used 2.4 vCPU-hours."]}}